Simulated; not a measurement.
{"formula": "Tl5LaCl8", "space_group": "I-4", "property": "spin–orbit splittings at the band edges", "method": {"name": "r²SCAN with spin–orbit coupling", "program": "dft", "known_error": "In our tests on 11 semiconductors with no atom heavier than tellurium, r²SCAN's split-off energies were typically 5% under the measured ones (in Carrier and Wei, arXiv:cond-mat/0403409), while its gaps are usually too narrow, and its spin splittings have had only one test against measurement (Sakano et al., arXiv:1205.3005)."}, "notes": ["The bands, and so the gap, were made self-consistent with spin–orbit coupling, with no atom moved.", "Coordinates of k are in the reciprocal axes of the conventional cell.", "The remaining notes are on the crystal's structure and ground state.", "Without spin–orbit coupling, the gap in r²SCAN+rVV10 of a halide of Tl or Pb is typically about 10% too narrow.", "With spin–orbit coupling a gap in r²SCAN+rVV10 is usually too narrow, so it needn't be nearer the real one than the gap without."], "values": {"r²SCAN_gap_without_the_coupling_eV": 3.76, "r²SCAN_gap_with_the_coupling_eV": 3.47, "valence_top_at": "zone-boundary point k = (0.5, 0.5, 0.5)", "conduction_bottom_at": "near k = (0.42, 0.42, 0)", "valence_spin_splitting_meV": 14, "conduction_spin_splitting_meV": 56, "conduction_spin_splitting_coefficient_α_eV_Å": 0.4}, "structure": {"cell": {"a": 9.177, "c": 9.438}, "sites": [["Tl", "2a", 0, 0, 0], ["Tl", "8g", 0.1131, 0.258, 0.6406], ["La", "2c", 0, 0.5, 0.25], ["Cl", "8g", 0.0686, 0.3313, 0.9911], ["Cl", "8g", 0.0743, 0.2019, 0.3216]], "relaxed_in": "r²SCAN+rVV10", "starting_structure": "a calculated one from the Alexandria database"}, "ground_state": {"method": "r²SCAN+rVV10", "program": "dft", "energy_above_hull_meV_per_atom": 9, "magnetic_order": "none"}, "notes_on_the_results": {"notes": ["Without the coupling, the valence edge at the zone-boundary point k = (0.5, 0.5, 0.5) has three levels within 223 meV. With it, the second pair of levels there lies 32 meV lower than the first, and the third 229 meV lower. The closest fit to one threefold level has a split-off energy of 49 meV. That doesn't count as a value, since unrelated levels can fit so small an energy by chance.", "Without the coupling, the conduction edge isn't a threefold level that lies clear of the other bands, so it gets no split-off energy.", "Spins at the valence edge: the band's two branches lie 14 meV apart, with their spins along [0 0 1]. The edge is a valley away from the k-points at which time reversal makes them meet, so it has no linear coefficient. Of such points the band comes nearest to the edge at the zone-boundary point k = (0.5, 0, 0.5), 60 meV lower, near which its branches part by 2αk, with α of 0.09 eV Å roughly along [1 3 3] and next to nothing across it.", "Spins at the conduction edge: the band's two branches lie 56 meV apart. The edge lies 0.081 Å⁻¹ from the zone-boundary point k = (0.5, 0.5, 0), where time reversal makes them meet, and 13 meV lower than the band there. Near that point they part by 2αk, with a linear coefficient α of 0.40 eV Å along [1 0 0], 0.31 along [0 1 0], and 0.11 at right angles to both. The spins circle round the point at right angles to k, in Rashba's pattern. Their component along any one axis makes up at most 58% of their squared length, with each direction of k weighted by its splitting squared. The points that are equivalent to it, or nearly, have other axes, and over them all the share is 49%. Rashba's pattern makes up 95% of the spins' squared length, with the same weights."]}, "run_times": {"this_property": ["r²SCAN single point, 2 runs (14 atoms): 13 s (3×3×3 k-mesh) and 24 s (96 k-points) on 4 vCPUs (Intel Xeon).", "r²SCAN single point with band energies, 2 runs (14 atoms, 3×3×3 k-mesh): 10 s (bands at 45 k-points) and 16 s (bands at 58 k-points) on 16 vCPUs (Intel Xeon).", "r²SCAN+SOC single point with band energies (14 atoms, 3×3×3 k-mesh, with a search for the band edges over many further k-points): 24 s on 16 vCPUs (AMD EPYC).", "Together these used 16 vCPU-minutes."]}}